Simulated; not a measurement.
{"title": "The residual resistivity of Mo3Si (A15) with F on sites of Mo, 6.2 for each 100 of all its sites, which is 8% of its Mo sites", "composition, at.%": {"Si": 25.0, "Mo": 68.8, "F": 6.2}, "the perfect crystal": "Mo3Si (A15), Pm-3n (223)", "series": ["The residual resistivity of Mo3Si (A15) with F on sites of Mo", "The residual resistivity of Mo3Si (A15) with defects, about 6 for each 100 of all the crystal's sites", "The residual resistivity of silicides with F on sites of the other element, about 6 for each 100 of all the crystal's sites"], "method": "The Kubo–Greenwood formula, summed by our own script on the levels and velocities of plane-wave PAW DFT in VASP 6.6.1, in r²SCAN, PBEsol and LDA, all on structures that PBEsol relaxed at 520 eV on 2×2×2 k-points. Each method has one self-consistent run on each cell, on 8 other inequivalent k-points, at 400 eV, with a Gaussian smearing of 0.1 eV and the PBE PAW datasets F, Si and Mo. The runs have no spin, and no moments were tried. A periodic cell conducts perfectly by itself, so each one's conductivity, as a mean over directions, was summed with an added scattering rate η of 0.1 to 0.5 eV (a Lorentzian's half width), and fitted to 1/(ρ + aη) + cη. The result is the cells' mean ρ, and the extrapolation is our own. The atoms are at rest, so it leaves out phonons, as well as grain boundaries, surfaces, spin–orbit coupling and localisation beyond the cell.", "structures found by": "Three supercells of different shapes each had 48 Si and 144 Mo sites. In each, 12 random Mo atoms were replaced by F. Each cell was shaken and relaxed on the learned potential PET-MAD, and PBEsol then relaxed its atoms and its cell. The disorder is frozen in, and wasn't annealed. We didn't calculate whether the crystal would hold so much, or would hold it in this form, so a real film may instead have other defects, clusters or a second phase.", "our tests": "We compared about 680 of our results with about 3 defects for each 100 sites, in PBEsol, with the dilute limit by another method and program, which they needn't match exactly. In hosts with ample carriers, about 530 defects with no spin gave a median of 0.99 times that limit, with four fifths between 0.78 and 1.22 times, and all between 0.3 and 2.5. Another 70 weak scatterers, whose limit is under 5 µΩ·cm, gave 0.8 to 2.3 times, and 34 that were run with spin 0.2 to 1.9. In semimetals and other hosts with few carriers, 46 gave 0.1 to 3.3 times. That leaves out the cases that we call unresolved and ten whose guests lay in another place, and no larger amount was compared. The functionals share these errors, so their spread is no bound on them.", "lab check": "This method narrowly passed its lab check on crystals. r²SCAN (or PBEsol, for three with moments) was off by a factor of 1.32 on average, where our limit for passing is 1.35, against the measured residual resistivities of 21 crystals with 2 to 26% of vacancies or solutes. It gave 0.6 to 1.3 times the measured value, but 3.5 times for one nitride whose perfect crystal is unstable. It put in the right order all ten pairs that differ only in amount, and whose measured values differ by over 20%. None had interstitials or exchanged atoms, and none was of NiAl, TiN, Ru, Mo, Rh or Ir.", "doubts": ["Some of these results are doubtful; see the notes after them."], "results": {"r²SCAN": {"the residual resistivity, in µΩ·cm": 107, "the same from each cell alone, µΩ·cm": [98.8, 113, 110], "the same from η of 0.2 to 0.6 eV, µΩ·cm": 109, "the same for the perfect crystal, which should give zero, µΩ·cm": 2.9, "states at the Fermi level, per eV and atom": 0.48, "the perfect crystal's states there": 0.41}, "PBEsol": {"the residual resistivity, in µΩ·cm": 105, "the same from each cell alone, µΩ·cm": [99.3, 111, 104], "the same from η of 0.2 to 0.6 eV, µΩ·cm": 107, "the same for the perfect crystal, which should give zero, µΩ·cm": 3.2, "states at the Fermi level, per eV and atom": 0.52, "the perfect crystal's states there": 0.43}, "LDA": {"the residual resistivity, in µΩ·cm": 104, "the same from each cell alone, µΩ·cm": [99.3, 111, 103], "the same from η of 0.2 to 0.6 eV, µΩ·cm": 106, "the same for the perfect crystal, which should give zero, µΩ·cm": 3.2, "states at the Fermi level, per eV and atom": 0.52, "the perfect crystal's states there": 0.43}}, "the methods' range, as % of their mean": 3, "the resistivity over the number of defects for each 100 of all the sites, µΩ·cm": {"r²SCAN": 17, "PBEsol": 17, "LDA": 17}, "each element's rough share of the states at the Fermi level within the atoms' spheres, in r²SCAN, %": {"Si": 2, "Mo": 96, "F": 1}, "the relaxed cells, in PBEsol": {"density, g/cm³": 8.69, "the perfect crystal's density, g/cm³": 9.2, "swelling over the perfect crystal with as many sites, % by volume (unsure by 0.5 points or more)": -0.6, "the largest principal strain of any cell against the perfect crystal, at equal volumes, % (unsure by up to 2 points)": 1.1, "rms move of the atoms from their sites, Å": 0.26, "shortest and typical distance from an atom of the first element to the nearest of the second, Å": {"F–F": [2.07, 2.74], "F–Si": [1.76, 2.5], "F–Mo": [2.03, 2.12], "Si–Si": [3.81, 4.08], "Si–Mo": [2.48, 2.61], "Mo–Mo": [2.34, 2.43]}}, "the first cell": {"vectors, Å": [[-0.03, -9.612, -9.789], [0.032, -9.573, 9.75], [-14.531, 0.001, -0.047]], "atoms, Å": [["F", -6.45, -14.39, 3.12], ["F", -6.47, -6.39, -4.96], ["F", -2.0, -5.76, -5.44], ["F", -4.24, -7.74, 1.51], ["F", -3.0, -7.96, -0.37], ["F", -2.88, -6.16, 5.2], ["F", -11.88, -9.59, -1.71], ["F", -13.76, -10.44, -2.62], ["F", -12.51, -8.28, 4.51], ["F", -10.48, -4.06, -2.57], ["F", -13.08, -16.41, 0.01], ["F", -11.16, -17.16, -0.16], ["Si", -7.26, -12.01, 2.33], ["Si", -9.74, -14.45, -0.08], ["Si", -7.29, -7.2, -2.46], ["Si", -9.73, -9.6, -4.89], ["Si", -7.22, -7.22, 2.34], ["Si", -9.68, -9.64, -0.06], ["Si", -7.17, -7.21, 7.19], ["Si", -9.68, -9.61, 4.8], ["Si", -7.25, -2.48, -2.5], ["Si", -9.57, -14.47, 4.69], ["Si", -7.25, -2.4, 2.41], ["Si", -9.68, -4.83, -0.02], ["Si", -7.29, -11.97, -2.53], ["Si", -9.69, -4.82, 4.84], ["Si", -7.28, -16.85, 2.27], ["Si", -9.65, -0.09, -0.07], ["Si", -2.42, -11.96, 2.43], ["Si", -4.9, -14.38, -0.01], ["Si", -2.29, -7.1, -2.68], ["Si", -4.87, -9.56, -4.9], ["Si", -2.22, -7.05, 2.58], ["Si", -4.97, -9.71, -0.11], ["Si", -2.43, -16.78, -2.41], ["Si", -4.8, -9.57, 4.82], ["Si", -2.39, -2.42, -2.45], ["Si", -4.58, -4.81, -4.73], ["Si", -2.44, -12.0, -7.31], ["Si", -4.78, -4.87, 0.04], ["Si", -2.43, -11.9, -2.49], ["Si", -4.87, -4.75, 4.81], ["Si", -2.55, -16.77, 2.35], ["Si", -4.8, -9.56, 9.72], ["Si", -12.1, -12.02, 2.35], ["Si", -0.09, -14.27, 0.03], ["Si", -12.03, -7.01, -2.51], ["Si", -0.09, -9.54, -4.96], ["Si", -12.03, -7.16, 2.3], ["Si", -0.09, -9.48, 0.0], ["Si", -12.09, -7.23, 7.08], ["Si", -0.09, -9.57, 4.89], ["Si", -12.14, -11.83, 7.26], ["Si", -14.37, -4.73, -4.81], ["Si", -12.13, -11.97, -7.4], ["Si", -14.45, -4.76, -0.07], ["Si", -12.02, -12.22, -2.49], ["Si", -0.01, -4.84, 4.89], ["Si", -12.11, -7.17, -7.23], ["Si", -14.5, -19.11, -0.08], ["Mo", -9.69, -12.04, 1.14], ["Mo", -9.67, -12.01, 3.58], ["Mo", -7.31, -10.83, -0.07], ["Mo", -7.29, -13.22, -0.1], ["Mo", -8.36, -14.43, 2.26], ["Mo", -9.69, -7.2, -3.69], ["Mo", -9.67, -7.22, -1.26], ["Mo", -7.37, -8.32, -4.95], ["Mo", -6.18, -9.6, -2.5], ["Mo", -8.66, -9.6, -2.49], ["Mo", -9.66, -7.22, 1.17], ["Mo", -9.62, -7.2, 3.6], ["Mo", -7.26, -6.02, -0.03], ["Mo", -7.28, -8.41, -0.06], ["Mo", -6.1, -9.65, 2.42], ["Mo", -8.48, -9.63, 2.38], ["Mo", -9.62, -7.22, 6.03], ["Mo", -9.55, -16.82, -1.35], ["Mo", -7.24, -6.02, 4.78], ["Mo", -7.24, -8.45, 4.8], ["Mo", -6.01, -9.62, 7.24], ["Mo", -8.42, -9.64, 7.23], ["Mo", -9.64, -11.99, 6.0], ["Mo", -9.67, -2.44, -1.25], ["Mo", -7.21, -10.96, 4.82], ["Mo", -7.18, -13.43, 4.87], ["Mo", -6.04, -4.83, -2.38], ["Mo", -8.52, -4.88, -2.45], ["Mo", -9.67, -2.4, 1.19], ["Mo", -9.7, -12.01, -6.16], ["Mo", -7.24, -1.23, -0.05], ["Mo", -7.24, -3.62, -0.01], ["Mo", -6.04, -4.79, 2.41], ["Mo", -8.46, -4.8, 2.4], ["Mo", -9.71, -12.01, -3.73], ["Mo", -9.68, -12.06, -1.29], ["Mo", -7.3, -10.76, -4.94], ["Mo", -7.29, -13.19, -4.96], ["Mo", -6.05, -14.39, -2.55], ["Mo", -8.46, -14.43, -2.55], ["Mo", -9.61, -16.78, 1.14], ["Mo", -9.67, -7.24, -6.16], ["Mo", -7.27, -15.61, -0.13], ["Mo", -7.23, -18.02, -0.12], ["Mo", -6.09, -9.63, -7.39], ["Mo", -8.51, -9.63, -7.4], ["Mo", -4.87, -11.99, 1.2], ["Mo", -4.77, -11.97, 3.64], ["Mo", -2.47, -10.57, 0.0], ["Mo", -2.48, -13.03, -0.02], ["Mo", -1.39, -14.33, 2.43], ["Mo", -3.92, -14.32, 2.37], ["Mo", -4.81, -7.22, -3.48], ["Mo", -4.88, -7.24, -1.02], ["Mo", -2.46, -8.23, -4.97], ["Mo", -1.17, -9.5, -2.52], ["Mo", -3.6, -9.56, -2.53], ["Mo", -4.94, -7.21, 3.44], ["Mo", -2.25, -6.07, 0.03], ["Mo", -1.22, -9.56, 2.45], ["Mo", -3.64, -9.6, 2.43], ["Mo", -4.81, -7.2, 5.96], ["Mo", -4.84, -16.77, -1.33], ["Mo", -2.42, -8.24, 4.82], ["Mo", -1.2, -9.55, 7.33], ["Mo", -3.6, -9.58, 7.3], ["Mo", -4.77, -11.99, 6.1], ["Mo", -4.81, -2.42, -1.22], ["Mo", -2.41, -10.77, 4.89], ["Mo", -2.33, -13.27, 4.92], ["Mo", -1.05, -4.75, -2.41], ["Mo", -3.55, -4.81, -2.36], ["Mo", -4.83, -2.41, 1.2], ["Mo", -4.87, -11.97, -6.16], ["Mo", -2.42, -1.19, 0.0], ["Mo", -2.36, -3.63, 0.01], ["Mo", -1.15, -4.75, 2.42], ["Mo", -3.6, -4.76, 2.43], ["Mo", -4.86, -11.96, -3.71], ["Mo", -4.88, -11.99, -1.29], ["Mo", -2.47, -10.79, -4.94], ["Mo", -2.43, -13.38, -4.91], ["Mo", -1.25, -14.32, -2.4], ["Mo", -3.64, -14.3, -2.41], ["Mo", -4.88, -16.79, 1.18], ["Mo", -4.85, -7.22, -6.09], ["Mo", -2.5, -15.52, -0.02], ["Mo", -2.46, -17.96, -0.03], ["Mo", -1.25, -9.58, -7.37], ["Mo", -3.68, -9.62, -7.36], ["Mo", -0.03, -11.94, 1.21], ["Mo", -14.51, -11.95, 3.6], ["Mo", -12.11, -10.95, -0.08], ["Mo", -12.14, -13.44, -0.04], ["Mo", -10.91, -14.4, 2.35], ["Mo", -13.4, -14.35, 2.42], ["Mo", -14.43, -7.16, -3.72], ["Mo", -14.43, -7.14, -1.28], ["Mo", -12.05, -5.95, -4.92], ["Mo", -12.13, -8.44, -4.94], ["Mo", -14.44, -7.15, 1.19], ["Mo", -14.42, -7.19, 3.66], ["Mo", -12.06, -5.96, -0.06], ["Mo", -12.1, -8.4, -0.03], ["Mo", -10.91, -9.64, 2.32], ["Mo", -13.3, -9.64, 2.28], ["Mo", -0.04, -7.16, 6.14], ["Mo", -0.12, -16.74, -1.23], ["Mo", -12.05, -6.14, 4.8], ["Mo", -10.85, -9.58, 7.26], ["Mo", -13.28, -9.52, 7.3], ["Mo", -14.49, -11.91, 6.05], ["Mo", -14.53, -2.34, -1.24], ["Mo", -12.1, -10.53, 4.8], ["Mo", -12.07, -13.03, 4.78], ["Mo", -13.07, -4.69, -2.46], ["Mo", -14.52, -2.34, 1.18], ["Mo", -0.03, -12.0, -6.13], ["Mo", -12.1, -0.96, -0.02], ["Mo", -12.11, -3.43, -0.01], ["Mo", -10.87, -4.77, 2.39], ["Mo", -13.28, -4.76, 2.39], ["Mo", -0.05, -12.06, -3.73], ["Mo", -0.02, -11.96, -1.24], ["Mo", -12.13, -10.8, -5.06], ["Mo", -12.13, -13.27, -4.95], ["Mo", -10.9, -14.5, -2.52], ["Mo", -13.35, -14.44, -2.52], ["Mo", -0.16, -16.73, 1.25], ["Mo", -14.52, -7.19, -6.13], ["Mo", -10.92, -9.6, -7.39], ["Mo", -13.34, -9.55, -7.4]]}, "notes_on_the_results": {"doubts": ["In the relaxation up to 11 of a cell's atoms on sites moved by over 0.6 Å, so many of its defects may have changed their form, and the name says only how they began."]}, "run_times": ["relaxations with the learned potential PET-MAD, and not DFT, 4 runs (192 atoms): 28 to 918 s each on 4 vCPUs (AMD EPYC, Intel Xeon).", "PBEsol relaxation, in VASP, 10 runs (192 atoms): 935 to 7,757 s each on 32 vCPUs (AMD EPYC, Intel Xeon).", "r²SCAN single point with optical matrix elements, in VASP, 6 runs (192 atoms): 1,531 to 3,871 s each on 32 vCPUs (AMD EPYC, Intel Xeon).", "PBEsol single point with optical matrix elements, in VASP, 6 runs (192 atoms): 1,075 to 2,542 s each on 32 vCPUs (AMD EPYC).", "LDA single point with optical matrix elements, in VASP, 6 runs (192 atoms): 1,205 to 2,265 s each on 32 vCPUs (AMD EPYC, Intel Xeon)."]}